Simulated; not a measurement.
{"formula": "ScTiRuO6", "space_group": "P-31c", "property": "Bader charges", "method": {"name": "r²SCAN, with Bader's analysis of the density", "program": "our DFT code", "known_error": "In our tests on over 100 crystals, our DFT code's and VASP's mean charges of an element differed by 0.01 e in the median, and by about 0.3 e at most, in perchlorates, where our DFT code's match a calculation with all the electrons."}, "notes": ["A Bader charge is not an oxidation state: in a salt it's usually smaller, and in an alloy it also counts how the atoms share the space.", "Our own script averages the atoms' charges, and gives any maximum of the density on a bond between two like atoms of a non-metal or metalloid to those atoms.", "The remaining notes are on the crystal's structure and ground state.", "A non-collinear magnetic order, of which none was calculated, may be lower.", "r²SCAN can choose the wrong magnetic order, or give one to a crystal that really has none."], "caution": "The crystal's structure or ground state is in some doubt; see the notes after the results.", "values": {"mean_charges_e": {"Sc": 2.19, "Ti": 2.34, "Ru": 2.13, "O": -1.11}, "mean_basin_volumes_Å3": {"Sc": 8.7, "Ti": 6.7, "Ru": 9.7, "O": 12.4}}, "structure": {"cell": {"a": 5.022, "c": 9.134}, "sites": [["Sc", "2b", 0, 0, 0], ["Ti", "2c", "1/3", "2/3", 0.25], ["Ru", "2d", "2/3", "1/3", 0.25], ["O", "12i", -0.0013, 0.3467, 0.1343]], "relaxed_in": "r²SCAN", "starting_structure": "a calculated one from the Alexandria database"}, "ground_state": {"method": "r²SCAN", "program": "our DFT code", "energy_above_hull_meV_per_atom": 13, "magnetic_order": "antiferromagnetic"}, "notes_on_the_results": {"notes": ["The remaining notes are on the crystal's structure and ground state.", "Without a U, the gap in r²SCAN of a compound with moments on an open d shell can be several times too narrow.", "The ground state leaves out spin–orbit coupling, which is strong on Ru, and can change or remove the moments, and with them the order and any gap."]}, "run_times": {"this_property": ["Our DFT code, r²SCAN single point with Bader charges (72 atoms, 64 k-points, spin-polarised): 3.5 min on 16 vCPUs (AMD EPYC)."]}}